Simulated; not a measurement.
{"material": "amorphous Hf₇₀Si₁₉Al₁₁ oxide", "family": "amorphous high-κ oxides", "design": {"base": "Hf", "second": "Si", "second_percent": 19, "third": "Al", "third_percent": 11, "fourth": null, "fourth_percent": 0, "nitrogen": 0}, "nominal_atomic_percent": {"Al": 3.74, "Hf": 23.77, "O": 66.04, "Si": 6.45}, "method": "One cell of this glass, which learned potentials quenched from the melt and DFT then relaxed. One cell's values scatter about the glass's. Springs kept the hot anions from pairing. So fast a quench leaves more disorder than a real glass has, and the composition may really crystallise or unmix. VASP then calculated the cells in r²SCAN+rVV10 at one k-point, without spin. A cell counts as relaxed if no force is over 0.15 eV/Å. A learned potential proposes how the ions follow a strain or a field, and directions in which it slides are pinned. That can leave one cell's modulus a fifth too high. The moduli are Voigt's averages, an upper bound. Neighbours are counted within 1.32 times the cation's usual distance to its three nearest anions, and their means are over the cations. The mean bond length averages each kind of bond's median. The formation energy is from the elements' crystals and molecules, whose runs had their own cutoff and k-meshes, with no correction. The electrons' responses are plain r²SCAN's. The spectrum is of independent electrons on a finer mesh, with the empty bands raised by HSE06's shift. Tauc's line is fitted where α is 30,000 to 200,000 per cm, and no gap is given where it ends well below the cells' lowest transitions. The index is at 633 nm, from ε∞ in a finite field, with that spectrum's dispersion.", "check_against_measurements": {"summary": "Against measurements on dense films and bulk glasses of oxides and oxynitrides, this method's mean error, and its root-mean-square error in a change, were: density 1% low and 5% (45 cases); Young's modulus 18% low and 21% (29 cases); index 1% high and 3% (34 cases); dielectric constant κ 3% low and 37% (76 cases); Tauc gap 13% low and 23% (31 cases, and 1 with no value). Over amorphous materials of all sorts, they were 1% high and 2% for 50 bond lengths, and 1% high and 13% for 53 coordination numbers. No formation energy or thermal conductivity was compared.", "properties": {"density": {"bar": "met", "least_change_taken_as_resolved": "12%"}, "Young's modulus": {"bar": "missed, with an error in a change of 21% (23% among films), against a bar of 11% and 64% for predicting no change", "least_change_taken_as_resolved": "26%"}, "refractive index": {"bar": "missed, with an error in a change of 4.1% among films, against a bar of 3.5% and 19% for predicting no change", "least_change_taken_as_resolved": "7%"}, "dielectric constant κ": {"bar": "missed, with an error in a change of 37% (45% among films), against a bar of 15% and 90% for predicting no change", "least_change_taken_as_resolved": "57%"}, "Tauc gap": {"bar": "missed, with an error in a change of 23%, against a bar of 9% and 39% for predicting no change", "least_change_taken_as_resolved": "26%"}, "mean bond length": {"bar": "missed, with an error in a change of 2.7% among films, against a bar of 2% and 22% for predicting no change", "least_change_taken_as_resolved": "4%"}, "mean coordination number": {"bar": "missed, with an error in a change of 13% (15% among films), against a bar of 10% and 69% for predicting no change", "least_change_taken_as_resolved": "17%"}}}, "atoms_in_the_cell": {"Al": 2, "Hf": 24, "O": 65, "Si": 7}, "density_g_per_cm3": 7.34, "youngs_modulus_gpa": 118.928, "mean_coordination": 5.727, "mean_bond_length_angstrom": 2.023, "formation_energy_ev_per_atom": -3.514, "bulk_modulus_gpa": 106.634, "shear_modulus_gpa": 45.25, "failures": [], "structure_from_the_learned_potential": {"cubic_cell_side_angstrom": 10.818, "positions_angstrom": {"Al": [[9.097, 2.432, 10.207], [5.917, 5.837, 0.889]], "Hf": [[4.329, 0.35, 2.403], [0.87, 6.872, 0.216], [3.24, 6.888, 4.732], [9.777, 3.525, 6.737], [3.92, 3.835, 8.341], [1.729, 2.048, 2.746], [9.685, 0.487, 4.464], [5.981, 1.089, 7.645], [2.164, 1.916, 5.839], [6.654, 8.604, 1.923], [9.12, 9.696, 7.873], [1.214, 6.465, 7.553], [7.138, 2.108, 4.353], [3.979, 4.153, 3.355], [3.716, 9.928, 5.342], [10.708, 5.767, 3.646], [0.432, 8.648, 5.394], [2.351, 9.482, 8.396], [6.119, 4.528, 5.739], [8.945, 6.569, 6.449], [5.534, 2.813, 0.44], [7.221, 4.454, 8.738], [1.229, 9.193, 2.267], [6.678, 9.106, 5.18]], "O": [[5.381, 10.461, 6.354], [7.924, 4.744, 6.812], [7.59, 0.153, 4.842], [8.574, 8.825, 9.525], [8.751, 3.112, 8.618], [2.331, 0.089, 2.104], [5.032, 4.373, 1.578], [0.705, 2.647, 6.915], [8.938, 5.918, 2.777], [2.288, 8.793, 4.156], [2.573, 5.152, 8.017], [4.182, 0.515, 8.632], [6.662, 4.593, 10.669], [9.02, 2.266, 5.306], [4.758, 9.169, 1.294], [2.059, 0.391, 10.008], [5.303, 3.06, 4.408], [10.65, 9.686, 3.631], [1.047, 2.33, 0.91], [7.219, 7.317, 0.406], [4.367, 5.292, 5.183], [10.423, 7.92, 7.196], [6.22, 1.569, 2.314], [1.491, 7.592, 9.212], [0.256, 9.809, 0.627], [7.958, 6.362, 8.82], [5.875, 2.72, 9.105], [7.208, 6.373, 5.05], [3.109, 5.972, 3.051], [0.474, 4.071, 2.572], [9.863, 7.4, 4.791], [4.624, 0.84, 0.356], [0.554, 7.223, 2.264], [5.306, 9.944, 3.633], [0.35, 10.005, 8.76], [3.816, 8.88, 9.576], [9.793, 6.837, 10.678], [5.5, 4.913, 7.702], [2.386, 3.313, 4.295], [7.93, 8.472, 6.672], [2.335, 8.276, 6.758], [3.541, 2.765, 10.083], [10.378, 5.38, 7.619], [3.668, 2.397, 2.195], [1.25, 4.97, 0.215], [10.067, 1.042, 10.077], [7.354, 4.192, 3.918], [3.399, 0.79, 4.312], [7.523, 10.252, 1.272], [7.633, 8.56, 3.567], [7.698, 0.263, 8.013], [9.716, 3.729, 0.328], [6.6, 2.518, 6.357], [10.197, 10.275, 6.123], [7.592, 1.94, 0.296], [2.447, 8.149, 0.88], [1.349, 6.457, 5.357], [4.612, 6.759, 0.195], [8.706, 1.389, 2.762], [6.344, 6.402, 2.563], [4.79, 8.112, 5.288], [3.751, 2.597, 6.903], [2.388, 10.794, 6.655], [9.884, 4.888, 5.229], [0.682, 1.352, 4.324]], "Si": [[8.397, 7.33, 10.064], [0.365, 3.807, 0.934], [7.541, 5.785, 3.526], [3.94, 8.207, 0.217], [7.639, 0.974, 1.623], [0.414, 10.811, 10.201], [3.543, 1.108, 9.978]]}}, "structure_relaxed_by_dft": {"cubic_cell_side_angstrom": 10.804, "positions_angstrom": {"Al": [[9.066, 2.419, 10.188], [5.924, 5.838, 0.893]], "Hf": [[4.327, 0.345, 2.387], [0.879, 6.86, 0.22], [3.235, 6.891, 4.74], [9.749, 3.516, 6.732], [3.91, 3.821, 8.328], [1.729, 2.048, 2.734], [9.66, 0.479, 4.459], [5.97, 1.103, 7.642], [2.144, 1.912, 5.82], [6.634, 8.587, 1.957], [9.111, 9.691, 7.873], [1.212, 6.462, 7.541], [7.133, 2.111, 4.341], [3.969, 4.163, 3.355], [3.72, 9.933, 5.32], [10.716, 5.762, 3.655], [0.436, 8.65, 5.396], [2.351, 9.474, 8.381], [6.114, 4.522, 5.731], [8.938, 6.56, 6.448], [5.5, 2.816, 0.452], [7.205, 4.452, 8.727], [1.23, 9.18, 2.271], [6.672, 9.099, 5.202]], "O": [[5.375, 10.461, 6.346], [7.915, 4.735, 6.806], [7.582, 0.152, 4.843], [8.588, 8.808, 9.525], [8.731, 3.101, 8.602], [2.327, 0.086, 2.101], [5.023, 4.387, 1.587], [0.696, 2.633, 6.917], [8.947, 5.914, 2.778], [2.289, 8.784, 4.149], [2.577, 5.148, 7.982], [4.145, 0.521, 8.603], [6.641, 4.58, 10.659], [9.015, 2.264, 5.288], [4.745, 9.173, 1.303], [2.045, 0.375, 10.004], [5.307, 3.068, 4.396], [10.642, 9.677, 3.634], [1.036, 2.308, 0.894], [7.215, 7.297, 0.423], [4.373, 5.302, 5.161], [10.417, 7.914, 7.192], [6.205, 1.563, 2.303], [1.499, 7.589, 9.203], [0.245, 9.773, 0.624], [7.955, 6.35, 8.815], [5.846, 2.717, 9.09], [7.211, 6.365, 5.053], [3.085, 5.981, 3.053], [0.486, 4.067, 2.554], [9.861, 7.394, 4.788], [4.615, 0.835, 0.342], [0.558, 7.212, 2.259], [5.318, 9.928, 3.623], [0.351, 9.988, 8.739], [3.823, 8.885, 9.562], [9.788, 6.801, 10.671], [5.491, 4.892, 7.684], [2.381, 3.31, 4.289], [7.927, 8.46, 6.681], [2.343, 8.254, 6.746], [3.512, 2.76, 10.067], [10.367, 5.37, 7.598], [3.67, 2.402, 2.174], [1.251, 4.952, 0.189], [10.029, 1.022, 10.057], [7.364, 4.185, 3.919], [3.4, 0.802, 4.288], [7.496, 10.222, 1.265], [7.636, 8.55, 3.585], [7.688, 0.274, 8.008], [9.689, 3.712, 0.329], [6.598, 2.51, 6.349], [10.169, 10.265, 6.121], [7.567, 1.933, 0.282], [2.449, 8.144, 0.882], [1.34, 6.443, 5.354], [4.618, 6.763, 0.202], [8.695, 1.366, 2.747], [6.341, 6.396, 2.576], [4.791, 8.117, 5.277], [3.743, 2.597, 6.876], [2.37, 10.776, 6.624], [9.872, 4.871, 5.217], [0.682, 1.347, 4.312]], "Si": [[8.392, 7.315, 10.068], [0.362, 3.794, 0.918], [7.55, 5.78, 3.527], [3.941, 8.211, 0.218], [7.621, 0.962, 1.604], [0.4, 10.784, 10.189], [3.521, 1.103, 9.963]]}}, "run_times": ["melt and quench on the learned potential PET-MAD-S 1.6 (with VASP's single points, to correct its pressure), 6 runs (98 to 103 atoms): 6,264 to 8,141 s each on 4 vCPUs (AMD EPYC).", "r²SCAN+rVV10 relaxation in VASP, 6 runs (98 to 103 atoms): 363 to 710 s each on 16 vCPUs (AMD EPYC).", "r²SCAN response to a field in VASP, 4 runs (100 to 103 atoms): 1,118 to 2,053 s each on 16 vCPUs (AMD EPYC).", "r²SCAN+rVV10 force constants in VASP, 4 runs (100 to 103 atoms): 500 to 836 s each on 16 vCPUs (AMD EPYC).", "r²SCAN+rVV10 elastic constants in VASP, 6 runs (98 to 103 atoms): 1,009 to 1,761 s each on 16 vCPUs (AMD EPYC).", "HSE06 levels in VASP, 4 runs (100 to 103 atoms): 172 to 270 s each on 16 vCPUs (AMD EPYC).", "r²SCAN optical spectrum in VASP, 4 runs (100 to 103 atoms): 547 to 976 s each on 16 vCPUs (AMD EPYC)."]}